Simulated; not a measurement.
{"property": "core-level binding energies and their shifts (XPS)", "surface": "Ru(0001), with a quarter layer of O in hcp hollows (2×2)", "species": "tBuNH2 (tert-butylamine), adsorbed whole. Its N is bonded to 1 Ru of the surface. It donates 2 hydrogen bonds.", "structure_from": "r²SCAN+rVV10 in our DFT code relaxed it, after a search with a learned potential. It's the lowest structure found in which the adsorbate stays whole, and its reactions, which may lead lower, weren't searched for. In that functional it lies at -1.77 eV from the clean slab and the free adsorbate.", "series": ["Core levels after adsorption of ammonia and the primary amines, RNH2, on Ru(0001), with a quarter layer of O in hcp hollows (2×2), changing the group R", "Core levels after adsorption of tBuNH2 on the metals, nitrides and oxides that meet in selective deposition, changing the surface", "Core levels after adsorption of tBuNH2 on Ru(0001), changing how the surface is ended"], "slab": "The slab was cut from the bulk crystal, with 4 atomic layers. The lowest 2 are held at the bulk's places. Here its cell has 64 Ru, 4 O, 4 C, N and 11 H in all, on 1.01 nm², which makes 0.99 of the added species per nm².", "definition": "A binding energy is the energy that takes one electron out of that atom's core shell, with the other electrons relaxed and the nuclei held, as in the main line of an X-ray photoelectron spectrum (XPS). It counts from the Fermi level. For a shift from a gas, the clean face's work function is added. A shift is this line less the other, so that a positive one is a higher binding energy. Its initial-state part is the change in the depth of the shell's Kohn–Sham level without a hole, and its final-state part is the rest, which is negative where the hole is better screened. Satellites, multiplets and vibrations are left out.", "method": "Plane-wave PAW DFT in VASP 6.6.1, in r²SCAN, RPBE and PBEsol, all on that one structure, with a cutoff of 450 eV, real-space projectors, Gaussian smearing of 0.15 eV, a shifted 3×3 mesh, and the Coulomb kernel cut off across the vacuum. The PAW files are Ru, O, C, N_GW and H. Each energy is the difference of two self-consistent total energies, with and without the hole (ΔSCF). The hole is spherical and has no spin, and the rest of the core is frozen. The runs have no spin. The electron goes to the Fermi level. Our own classical correction, for a charge and its mirror image with the calculated dipole, takes out the repulsion of the hole's periodic images. Charges are Bader's, from critic2, and count the hole's own. They're only a rough guide to a shift, since a hole makes its atom's basin swell, and the border between two atoms of one element moves easily. So a species' gain of Bader electrons overstates what the hole draws from the slab, most of all where its atom is bonded to the surface. A bond here is a distance within about 0.4 Å of the sum of two covalent radii.", "scale": "The calculation gives only differences, so each functional is made to match one measured line of each element, which no shift depends on: N 1s at 405.52 eV in NH3 gas (as given by Jana and Herbert, 2023); C 1s at 290.84 eV in CH4 gas (as given by Wang and Chong, 2025); Ru 3d5/2 at 280 eV from the Fermi level in ruthenium (as given by the X-Ray Data Booklet).", "known_errors": "Our lab check was on faces of metals, clean and with atoms or small molecules. r²SCAN missed 19 measured shifts of the substrate's own top atoms by 0.07 eV on average, or 20% of their mean size (RPBE by 0.06 eV and PBEsol by 0.06 eV), and by 0.1 at most, and had the right sign in 15 of the 15 of 0.2 eV or more. It missed 34 binding energies by 0.20 eV on average, or 0.05% (RPBE by 0.26 eV and PBEsol by 0.27 eV), and by 0.7 at most. In a change of those from one species or surface to another it missed by 0.29 eV, or 23% of the changes' mean size. That met our own marks. It had no case like this one, with such a species on this sort of substrate, so these values' errors may be larger. On the molecules by which we chose the PAW files, r²SCAN's shifts differed on average from those of all-electron PySCF, whose whole core relaxes, by 0.04 eV for N (1%; 8 molecules; 0.02 eV in the final-state part alone), 0.05 eV for C (1%; 10 molecules; 0.03 eV in the final-state part alone) and 0.34 eV for Ru (5%; 3 molecules; 0.07 eV in the final-state part alone). In tests on Al, Cu or Ru, a line moved by 0.02 eV on average and 0.07 at most with the holes twice as far apart, at the same coverage (6 holes, in PBEsol); by 0.01 eV on average and 0.02 at most with a finer k-mesh (6 holes, in PBEsol); by 0.04 eV on average and 0.14 at most with a cutoff of 600 eV and exact projectors (6 holes, in r²SCAN). At the top of a tall species the holes' distance moved one by 0.11 eV. No thicker slab of a metal was tested. No shift of a surface species from a free molecule was checked against measurements, and such a one also has the error of the face's vacuum level. The lines are for this coverage, and include the field of the species in the other cells. In three PBEsol tests outside metals, a quarter of the coverage moved a line by 0.14 to 0.37 eV, or 14 to 27% of the species' change to the vacuum level. A line also depends on its structure: bonds 0.02 Å shorter moved one molecule's Hf 4f by 0.22 eV.", "substrate": {"about": "Its own lines are of a hole in a supercell of 96 atoms of the bulk crystal, at the slab's calculated lattice. The scales' crystals have lattices of their own, so even a pure metal's line can differ a little from the one that sets its scale.", "binding_energy_eV": {"Ru 3d5/2": {"r²SCAN": 279.99, "RPBE": 280.0, "PBEsol": 279.99}}, "clean_face's_work_function_eV": {"r²SCAN": 5.21, "RPBE": 5.02, "PBEsol": 5.3}, "work_function_with_the_species_in_r²SCAN_eV": 4.17}, "lines": [{"line": "N 1s", "atom": "N1", "which_is": "N in tBuNH2, bonded to 2 H and C, and to Ru of the surface", "atoms_like_it_with_itself": 1, "bond_lengths_ang": {"H": [1.02, 1.02], "C": [1.51], "surface Ru": [2.25]}, "hydrogen_bonds": ["donated to O, 2.24 Å from the H", "donated to O, 2.24 Å from the H"], "height_over_the_clean_face's_outermost_heavy_atom_ang": 1.1, "binding_energy_eV": {"r²SCAN": 399.21, "RPBE": 399.27, "PBEsol": 399.25}, "shifts": [{"from": "free tBuNH2's N bonded to 2 H and C", "eV": {"r²SCAN": -0.1, "RPBE": -0.2, "PBEsol": -0.03}, "initial-state_part_in_r²SCAN_eV": 2.77, "final-state_part_in_r²SCAN_eV": -2.87}], "in_r²SCAN": {"bader_charge_without_and_with_the_hole_e": [-1.17, -1.26], "species'_gain_of_bader_electrons_with_the_hole": 0.37, "correction_for_the_hole's_images_already_included_eV": -0.07}}, {"line": "C 1s", "atom": "C2", "which_is": "C in tBuNH2, bonded to N and 3 C", "atoms_like_it_with_itself": 1, "bond_lengths_ang": {"N": [1.51], "C": [1.52, 1.52, 1.53]}, "height_over_the_clean_face's_outermost_heavy_atom_ang": 2.3, "doubt": "With a hole in every cell the work function is under 2 eV, so the species probably draws too many electrons. In one such test, putting the holes twice as far apart cut those by 30%, and the line by 0.11 eV.", "binding_energy_eV": {"r²SCAN": 286.03, "RPBE": 286.08, "PBEsol": 286.07}, "shifts": [{"from": "free tBuNH2's C bonded to N and 3 C", "eV": {"r²SCAN": -0.24, "RPBE": -0.33, "PBEsol": -0.23}, "initial-state_part_in_r²SCAN_eV": 1.62, "final-state_part_in_r²SCAN_eV": -1.86}], "in_r²SCAN": {"bader_charge_without_and_with_the_hole_e": [0.36, -0.71], "species'_gain_of_bader_electrons_with_the_hole": 0.32, "correction_for_the_hole's_images_already_included_eV": -0.2}}, {"line": "C 1s", "atom": "C3", "which_is": "C in tBuNH2, bonded to 3 H and C", "atoms_like_it_with_itself": 3, "bond_lengths_ang": {"H": [1.09, 1.09, 1.09], "C": [1.52]}, "height_over_the_clean_face's_outermost_heavy_atom_ang": 2.4, "doubt": "With a hole in every cell the work function is under 2 eV, so the species probably draws too many electrons. In one such test, putting the holes twice as far apart cut those by 30%, and the line by 0.11 eV.", "binding_energy_eV": {"r²SCAN": 284.56, "RPBE": 284.65, "PBEsol": 284.5}, "shifts": [{"from": "free tBuNH2's C bonded to 3 H and C", "eV": {"r²SCAN": -0.57, "RPBE": -0.66, "PBEsol": -0.58}, "initial-state_part_in_r²SCAN_eV": 1.17, "final-state_part_in_r²SCAN_eV": -1.74}], "in_r²SCAN": {"bader_charge_without_and_with_the_hole_e": [-0.03, -1.12], "species'_gain_of_bader_electrons_with_the_hole": 0.26, "range_of_the_like_atoms'_initial-state_shifts_from_this_one_eV": [0.0, 0.27], "correction_for_the_hole's_images_already_included_eV": -0.21}}, {"line": "Ru 3d5/2", "atom": "Ru4", "which_is": "surface Ru bonded to 9 Ru, and to N of the species", "atoms_like_it_with_itself": 1, "bond_lengths_ang": {"Ru": "2.60 to 2.72", "species N": [2.25]}, "height_over_the_clean_face's_outermost_heavy_atom_ang": -1.2, "binding_energy_eV": {"r²SCAN": 279.68, "RPBE": 279.71, "PBEsol": 279.73}, "shifts": [{"from": "the substrate's own line", "eV": {"r²SCAN": -0.31, "RPBE": -0.29, "PBEsol": -0.26}, "initial-state_part_in_r²SCAN_eV": -0.28, "final-state_part_in_r²SCAN_eV": -0.03}], "in_r²SCAN": {"bader_charge_without_and_with_the_hole_e": [0.13, -0.16], "correction_for_the_hole's_images_already_included_eV": 0.0}}], "agreement_of_the_functionals": {"shifts_whose_sign_they_agree_on": 3, "shifts_whose_sign_they_disagree_on": 0, "other_shifts_within_0.1_eV_of_zero_in_one_or_more": 1, "their_mean_span": "0.10 eV, or 33% of the shifts' mean size"}, "clean_face's_top_atoms'_binding_energies_in_r²SCAN_eV": ["Ru bonded to O and 9 Ru, 1.1 Å deep: 280.10", "Ru bonded to 9 Ru, 1.2 Å deep: 279.49", "Ru bonded to 12 Ru, 3.2 Å deep: 280.20"], "structure": {"about": "In Å, with z along the outward normal. The atoms with lines are numbered, and the rest of the species and the slab's nearest atoms follow.", "cell_ang": [[10.788, 0.0, 0.0], [-5.394, 9.343, 0.0], [0.0, 0.0, 22.0]], "atoms": ["N1 0.00 0.00 0.00", "C2 -0.71 -0.41 1.26", "C3 -0.81 -1.92 1.31", "Ru4 -0.35 -0.20 -2.22", "C -2.07 0.27 1.31", "C 0.15 0.09 2.43", "H -1.47 -2.31 0.53", "H 0.17 -2.39 1.20", "H -1.23 -2.23 2.28", "H -2.55 0.07 2.27", "H -1.98 1.35 1.20", "H -2.73 -0.11 0.53", "H 1.15 -0.36 2.39", "H -0.31 -0.17 3.38", "H 0.26 1.18 2.39", "H 0.13 1.01 0.06", "H 0.94 -0.40 0.06", "O 2.34 -1.74 -1.06", "O -0.33 2.89 -1.06", "O -3.06 -1.77 -1.09", "Ru -0.34 -1.78 -4.29", "Ru -1.71 0.59 -4.29", "Ru 1.02 0.58 -4.30", "Ru -1.62 -2.59 -2.21", "Ru -3.06 -0.11 -2.21", "Ru 0.93 -2.59 -2.21", "Ru -1.78 2.10 -2.21", "Ru 2.37 -0.11 -2.23", "Ru 1.10 2.11 -2.23"]}, "run_times": ["the ground state of a slab in VASP, in PBEsol and then RPBE and then r²SCAN (84 atoms): 2,151 s on 16 vCPUs (AMD EPYC).", "a core hole of a slab in VASP, in PBEsol and then RPBE and then r²SCAN, 4 runs (84 atoms): 1,423 to 2,173 s each on 16 vCPUs (AMD EPYC)."]}